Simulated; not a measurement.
{"formula": "Zr12AgZn3", "space_group": "P4/mmm", "property": "electric field gradients and quadrupole couplings", "method": {"name": "r²SCAN", "program": "dft", "known_error": "In our tests on 74 crystals, 83 quadrupole couplings of various elements lay typically 10% from the measured ones, and within 25% four times in five, though small ones can be far off."}, "notes": ["The gradients are for atoms at rest. Vzz is the tensor's principal value of largest size. A coupling is the size of eQVzz/h, for the isotope's tabulated quadrupole moment Q (Stone, IAEA, INDC(NDS)-0833, 2021). A site's number counts its element's sites in the structure's order."], "caution": "Some of these results are doubtful; see the notes after them.", "values": {"sites": {"Zr1": {"Vzz_1e21_V_per_m2": 2.57, "asymmetry": 0.0, "isotope": "91Zr", "quadrupole_coupling_size_MHz": 11.0, "highest_NQR_line_MHz": 3.29}, "Zr2": {"Vzz_1e21_V_per_m2": 4.22, "asymmetry": 0.0, "isotope": "91Zr", "quadrupole_coupling_size_MHz": 17.9, "highest_NQR_line_MHz": 5.38}, "Zr3": {"Vzz_1e21_V_per_m2": 4.16, "asymmetry": 0.0, "isotope": "91Zr", "quadrupole_coupling_size_MHz": 17.7, "highest_NQR_line_MHz": 5.31}, "Zr4": {"Vzz_1e21_V_per_m2": 3.03, "asymmetry": 0.04, "isotope": "91Zr", "quadrupole_coupling_size_MHz": 12.9, "highest_NQR_line_MHz": 3.87}, "Zr5": {"Vzz_1e21_V_per_m2": 4.19, "asymmetry": 0.12, "isotope": "91Zr", "quadrupole_coupling_size_MHz": 17.8, "highest_NQR_line_MHz": 5.33}, "Ag": {"Vzz_1e21_V_per_m2": 0.31, "asymmetry": 0.0}, "Zn1": {"Vzz_1e21_V_per_m2": -0.06, "asymmetry": 0.0, "Vzz_axis": "along c", "isotope": "67Zn", "quadrupole_coupling_size_MHz": 0.185, "highest_NQR_line_MHz": 0.056}, "Zn2": {"Vzz_1e21_V_per_m2": -0.17, "asymmetry": 0.0, "Vzz_axis": "along c", "isotope": "67Zn", "quadrupole_coupling_size_MHz": 0.488, "highest_NQR_line_MHz": 0.146}}}, "structure": {"cell": {"a": 4.353, "c": 17.449}, "sites": [["Zr", "1a", 0, 0, 0], ["Zr", "1b", 0, 0, 0.5], ["Zr", "2g", 0, 0, 0.2514], ["Zr", "4i", 0, 0.5, 0.1285], ["Zr", "4i", 0, 0.5, 0.3761], ["Ag", "1c", 0.5, 0.5, 0], ["Zn", "1d", 0.5, 0.5, 0.5], ["Zn", "2h", 0.5, 0.5, 0.2516]], "relaxed_in": "r²SCAN", "starting_structure": "a calculated one from the Alexandria database"}, "ground_state": {"method": "r²SCAN", "program": "dft", "energy_above_hull_meV_per_atom": 60, "magnetic_order": "none"}, "notes_on_the_results": {"notes": ["At Zn1, a coarser mesh of k-points changes the gradient by 17%.", "At Zn2, a coarser mesh of k-points changes the gradient by 6%.", "At Zr1, Zr2, Zr3, Zr4, Zr5 and Ag, a coarser mesh of k-points may change the gradient by up to a quarter, or by 0.04 × 10²¹ V/m² where it is small."]}, "run_times": {"this_property": ["r²SCAN single point with electric field gradients (16 atoms, 576 k-points): 16 s on 16 vCPUs (AMD EPYC).", "r²SCAN single point with electric field gradients (16 atoms, 256 k-points): 26 s on 4 vCPUs (AMD EPYC).", "Together these used 6.0 vCPU-minutes."]}}